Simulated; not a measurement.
{"formula": "Zr2IrZn16", "space_group": "R3m", "property": "orbital make-up of the electronic states", "method": {"name": "r²SCAN, with Löwdin's projections of the states", "program": "our DFT code", "known_error": "In our tests on 61 crystals, our DFT code and VASP agreed within 0.05 eV on a centre and 1 point on a share nine times in ten, but another choice of orbitals often changes a share by 10 to 60% of itself, and typically moves a centre by 0.1 eV, or by 0.3 for an early metal's d and 0.7 for a metal's p."}, "notes": ["Our DFT code projects the states on free atoms' orbitals, made orthogonal by Löwdin's method, and our own script averages over energy, so counts and shares are approximate.", "A shell's centre is the mean energy of the middle 80% of its filled states, over all its element's atoms, and its marks are the means around their 10% and 90% points. Its count includes its share of the bonds, so a formally empty shell has one too.", "In our tests against measurement (in arXiv:1505.05245 and arXiv:2007.11150), r²SCAN put the d states of Zn and Cd 1.6 to 3.2 eV too high.", "Energies are from the Fermi level, and states are counted down to −12 eV, or −17 for Zr 4d and Zn 3d. A shell may have gaps between its marks, so its centre is a mean and needn't be a level. Weight in a distant band can pull a mark far out, and the centre too.", "Densities of states are of both spins, and are converged to about 5%, except beside narrow peaks and in dips. Those at the Fermi level are averaged over about 0.1 eV, so beside a steep edge they take in its tail.", "These states are calculated without spin–orbit coupling, which would split Ir 5d."], "caution": "Some of these results are doubtful; see the notes after them.", "values": {"filled_shells": {"Zr 4d": {"electrons_per_atom": 3.7, "centre_eV": -1.93, "lower_mark_eV": -5.9, "upper_mark_eV": -0.4}, "Ir 5d": {"electrons_per_atom": 8.5, "centre_eV": -2.66, "lower_mark_eV": -5.4, "upper_mark_eV": -1.1}, "Zn 3d": {"electrons_per_atom": 10.0, "centre_eV": -7.85, "lower_mark_eV": -8.6, "upper_mark_eV": -7.2}}, "states_at_the_fermi_level_per_eV_per_atom": 0.25, "mean_states_per_eV_per_atom_in_ranges_from_the_fermi_level": {"−1.5 to 0 eV": 0.37, "−0.3 to 0 eV": 0.27, "0 to 0.3 eV": 0.29, "0 to 1.5 eV": 0.29}, "shares_at_the_fermi_level_percent": {"Zr 4d": 37, "Ir 5d": 9, "Zn 3d": 2, "the rest": 51}, "states_at_the_fermi_level_per_eV_per_atom_of_its_element": {"Zr 4d": 0.89, "Ir 5d": 0.43, "Zn 3d": 0.007}}, "structure": {"cell": {"a": 8.7, "c": 12.775}, "sites": [["Zr", "3a", 0, 0, 0], ["Zr", "3a", 0, 0, 0.338], ["Ir", "3a", 0, 0, 0.5586], ["Zn", "3a", 0, 0, 0.7653], ["Zn", "9b", 0.1638, 0.8362, 0.1446], ["Zn", "9b", 0.1665, 0.8335, 0.496], ["Zn", "9b", 0.1749, 0.8251, 0.8468], ["Zn", "18c", 0.0409, 0.3732, 0.3276]], "relaxed_in": "r²SCAN", "starting_structure": "a calculated one from the Alexandria database"}, "ground_state": {"method": "r²SCAN", "program": "our DFT code", "energy_above_hull_meV_per_atom": 36, "magnetic_order": "none"}, "notes_on_the_results": {"notes": ["Within 1.5 eV of the Fermi level the density of states, per eV and atom and averaged over about 0.1 eV, is highest (0.47) at −1.20 eV. Within 1.5 eV of the Fermi level it is lowest (0.23) at +0.75 eV.", "The rest of the states lies in shells that aren't named, such as most elements' outer s, or in no orbital, as between the atoms. At the Fermi level it is so large that the named shells are a poor description. Most metals' empty p shells aren't projected on, so their neighbours' counts and shares take in part of that weight."]}, "run_times": {"this_property": ["Our DFT code, r²SCAN single point with density of states (19 atoms, 6×6×6 k-mesh, 10×10×10 k-mesh for the density of states): 2.2 min on 16 vCPUs (Intel Xeon)."]}}